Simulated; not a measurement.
{"formula": "Mn5SiB2", "space_group": "I4/mcm", "property": "electric field gradients and quadrupole couplings", "method": {"name": "r²SCAN", "program": "dft", "known_error": "In our tests on 74 crystals, none a known magnet or with a U, 83 quadrupole couplings lay typically 10% from the measured ones, but small ones can be far off, and in four salts with nearly degenerate d orbitals Fe's Mössbauer splittings were mostly 1.6 to 3 times too large."}, "notes": ["The gradients are for atoms at rest. Vzz is the tensor's principal value of largest size. A coupling is the size of eQVzz/h, for the isotope's tabulated quadrupole moment Q (Stone, IAEA, INDC(NDS)-0833, 2021). A site's number counts its element's sites in the structure's order.", "The gradients are those of the magnetic state, whose order, uneven filling of the orbitals or slight distortion can give a site a gradient or an asymmetry that the structure's symmetry forbids. Where it makes a site's atoms differ, the largest is given. An NQR line leaves out the hyperfine field of that order, which would split it.", "The remaining notes are on the crystal's structure and ground state.", "r²SCAN can give a metal moments that are too large, or that the real one lacks, and can choose the wrong order."], "caution": "Some of these results are doubtful; see the notes after them.", "values": {"sites": {"Mn1": {"Vzz_1e21_V_per_m2": 1.24, "asymmetry": 0.0, "isotope": "55Mn", "quadrupole_coupling_size_MHz": 9.89, "highest_NQR_line_MHz": 2.97}, "Mn2": {"Vzz_1e21_V_per_m2": -2.72, "asymmetry": 0.21, "isotope": "55Mn", "quadrupole_coupling_size_MHz": 21.7, "highest_NQR_line_MHz": 6.45}, "Si": {"Vzz_1e21_V_per_m2": 1.85, "asymmetry": 0.0}, "B": {"Vzz_1e21_V_per_m2": 0.32, "asymmetry": 0.11, "Vzz_axis": "at right angles to c (towards a neighbouring B)", "isotope": "11B", "quadrupole_coupling_size_MHz": 0.314, "highest_NQR_line_MHz": 0.157}}}, "structure": {"cell": {"a": 5.584, "c": 10.397}, "sites": [["Mn", "4c", 0, 0, 0], ["Mn", "16l", 0.1698, 0.6698, 0.1364], ["Si", "4a", 0, 0, 0.25], ["B", "8h", 0.3816, 0.8816, 0]], "relaxed_in": "r²SCAN", "starting_structure": "a calculated one from the Materials Project"}, "ground_state": {"method": "r²SCAN", "program": "dft", "energy_above_hull_meV_per_atom": 28, "magnetic_order": "ferromagnetic"}, "notes_on_the_results": {"notes": ["By Löwdin's projections, B's p orbital along the axis of Vzz holds 0.89 electrons, and the two across it 0.99 each on average. These counts move charge from anions to cations, so they compare only between sites with like neighbours, and to about 0.03 electron. So small an imbalance says little about the gradient.", "At Mn1, Mn2 and Si, a coarser mesh of k-points may change the gradient by up to a quarter, or by 0.04 × 10²¹ V/m² where it is small."]}, "run_times": {"this_property": ["r²SCAN single point with electric field gradients, 2 runs (16 atoms, spin-polarised): 32 s (600 k-points) and 46 s (1,152 k-points) on 16 vCPUs (AMD EPYC).", "r²SCAN single point (16 atoms, 600 k-points, spin-polarised): 41 s on 16 vCPUs (AMD EPYC).", "Together these used 32 vCPU-minutes."]}}